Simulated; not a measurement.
{"formula": "Cs2SnP2Se6", "space_group": "P2_1/c", "property": "the gap and the moments in a hybrid functional", "method": {"name": "a hybrid functional, starting from the crystal as relaxed in r²SCAN+rVV10", "program": "dft", "settings": {"hybrid": "r2SCANh"}, "run_in": "r²SCANh", "as_run": ["The DFT code calculated the crystal as relaxed in r²SCAN+rVV10, with no atom moved, in r²SCANh, which has 10% exact exchange at every range, with the rest of exchange and correlation from r²SCAN."], "in_general": "Bands and any moments are made self-consistent in the hybrid from the ground state's magnetic order, with atoms held and without spin–orbit coupling. The less a crystal screens, the more exact exchange it needs. In our tests against 125 nonmagnetic solids' measured gaps, HSE06 was mostly nearer where PBE0 gave under 5 eV, which averaged 0.5 too wide. PBE0 was nearer above. Beyond 6.5 eV both fell short. The DFT code gives the levels and the moments, and our own scripts find the band edges among them."}, "notes": ["The DFT code calculated the crystal as relaxed in r²SCAN+rVV10, with no atom moved, in r²SCANh, which has 10% exact exchange at every range, with the rest of exchange and correlation from r²SCAN."], "structure": {"cell": {"a": 10.08, "b": 12.77, "c": 11.274, "beta": 94.26}, "sites": [["Cs", "4e", 0.1093, 0.1628, 0.1012], ["Cs", "4e", 0.3426, 0.6549, 0.8418], ["Sn", "4e", 0.2871, 0.0254, 0.7242], ["P", "4e", 0.0165, 0.0408, 0.4125], ["P", "4e", 0.4684, 0.5797, 0.4648], ["Se", "4e", -0.0038, 0.582, 0.7743], ["Se", "4e", 0.1532, 0.65, 0.1138], ["Se", "4e", 0.2073, 0.1163, 0.4279], ["Se", "4e", 0.2484, 0.564, 0.4421], ["Se", "4e", 0.4621, 0.1976, 0.91], ["Se", "4e", 0.4559, 0.0946, 0.2106]], "relaxed_in": "r²SCAN+rVV10", "starting_structure": "a measured one from the Crystallography Open Database"}, "values": {"band_gap_by_r²SCANh_in_eV": 2.77}, "notes_on_the_results": {"notes": ["Band gap (r²SCANh): 2.77 eV, direct, at Γ. The valence bands are as high at a point near k = (0.08, 0, 0.15), to within 0.01 eV. r²SCAN+rVV10's own gap is 2.21 eV, and direct. Here k is in the reciprocal axes of the conventional cell."]}, "run_times": {"this_calculation": ["r²SCANh single point with band energies (44 atoms, 4 k-points, bands at 7 k-points): 2.0 min on 32 vCPUs (AMD EPYC)."]}}